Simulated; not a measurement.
{"formula": "CsCoAmS3", "space_group": "Cmcm", "property": "Bader charges", "method": {"name": "r²SCAN+rVV10, with Bader's analysis of the density", "program": "our DFT code", "known_error": "In our tests on over 100 crystals, our DFT code's and VASP's mean charges of an element differed by 0.01 e in the median, and by about 0.3 e at most, in perchlorates, where our DFT code's match a calculation with all the electrons."}, "notes": ["A Bader charge is not an oxidation state: in a salt it's usually smaller, and in an alloy it also counts how the atoms share the space.", "Our own script averages the atoms' charges, and gives any maximum of the density on a bond between two like atoms of a non-metal or metalloid to those atoms.", "Electrons between the atoms, as in an electride, count as an atom's unless the density has a maximum there.", "The values leave out spin–orbit coupling.", "The remaining notes are on the crystal's structure and ground state.", "Nearly all the compounds of Am from which the hull is built are copies of like elements' compounds, so a missing competing phase is likelier than usual.", "A partly filled 5f shell has several states in r²SCAN, and a calculation can end in one that is up to 0.1 eV per atom above the lowest, with another gap and another ranking of the magnetic orders. In our tests against measurement, r²SCAN bound trivalent americium too weakly, by about 0.8 eV for each Am atom, and tetravalent by 0.4. So it can make americium divalent where it really isn't.", "The ground state's moments on americium are the spins alone, without the orbital moments that spin–orbit coupling brings. In trivalent americium, the usual kind, the orbital moment cancels the spin, so americium may really have no moment.", "r²SCAN puts the filled 5f levels of americium too high and the empty ones too low, which can close a gap.", "Without a U, r²SCAN+rVV10 can turn an insulating sulfide or selenide with moments into a metal, as r²SCAN did GaV₄S₈ in our tests, though most such metals had no gap in HSE06 either.", "r²SCAN+rVV10 can give a metal moments that are too large, or that the real one lacks, and can choose the wrong order."], "caution": "The crystal's structure or ground state is in some doubt; see the notes after the results.", "structure": {"cell": {"a": 3.991, "b": 15.152, "c": 10.565}, "sites": [["Cs", "4c", 0, 0.2638, 0.25], ["Co", "4c", 0, 0.5364, 0.25], ["Am", "4a", 0, 0, 0], ["S", "4c", 0, 0.9509, 0.25], ["S", "8f", 0, 0.3852, 0.5672]], "relaxed_in": "r²SCAN+rVV10", "starting_structure": "a guess, made by putting other elements into another crystal's structure, with its cell estimated from like compounds, by learned potentials and a fit to DFT's volumes"}, "values": {"mean_charges_e": {"Cs": 0.82, "Co": 0.8, "Am": 1.71, "S": -1.11}, "mean_basin_volumes_Å3": {"Cs": 36.6, "Co": 12.9, "Am": 19.2, "S": 30.4}}, "ground_state": {"method": "r²SCAN+rVV10", "program": "our DFT code", "energy_above_hull_meV_per_atom": 0, "magnetic_order": "antiferromagnetic", "kind_of_order_is_decided_in_this_method": false}, "repeats": [{"of": "Bader's analysis", "report": ["VASP has no result, since this run didn't finish."]}], "notes_on_the_results": {"notes": ["The remaining notes are on the crystal's structure and ground state.", "The magnetic order is undecided, since the lowest states are too close to rank with confidence.", "Spin–orbit coupling takes the ground state's density of states at the Fermi level from 0.39 to 0.49 per eV per atom."]}, "run_times": {"this_property": ["Our DFT code, r²SCAN+rVV10 single point with Bader charges (24 atoms, 144 k-points, spin-polarised): 70 s on 16 vCPUs (AMD EPYC)."]}}